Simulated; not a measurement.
{"formula": "BaFeN2", "space_group": "Cmce", "property": "dielectric response", "method": {"name": "r²SCAN finite displacements for the vibrations and the Born charges, by forces and Berry phases, and HSE06 perturbation theory for the electronic permittivity, at 0 K, in its magnetic order and averaged over that order's domains", "program": "dft", "known_error": "In our tests of this method on magnetic insulators in which HSE06 gave a value, most of them with a U, the electronic permittivity was typically 5% from the measured one (12 crystals, whose mean errors reached 10%), and the static one typically 7% (15, many measured at room temperature, whose mean errors reached 21%)."}, "notes": ["Perturbation theory here doesn't take r²SCAN with spin, so the electronic permittivity is HSE06's, on the same structure.", "The indices and the reflectance, at normal incidence, hold well below the gap and above the vibrations, and the polarisability is by Clausius and Mossotti's relation. A single permittivity is a mean over directions, and the single index and the reflectance follow from the mean electronic permittivity. The principal indices are listed lowest first, and the birefringence is their spread.", "Tensors have x along a and y in the plane of a and b, and a Born tensor is that of the atom at its site's listed position, with a row for each direction of the field. An element's sites are numbered in the structure's order.", "The listed frequencies are harmonic, at Γ and transverse, with each degenerate set given once. Stability away from Γ wasn't calculated.", "The remaining notes are on the crystal's structure and ground state.", "r²SCAN can choose the wrong magnetic order, or give one to a crystal that really has none."], "caution": "Some of these results are doubtful; see the notes after them.", "values": {"static_permittivity": 20.9, "electronic_permittivity": 9.32, "ionic_permittivity": 11.6, "refractive_index": 3.05, "principal_refractive_indices": [2.437, 3.243, 3.393], "birefringence": 0.956, "reflectance_below_the_gap": 0.257, "electronic_polarisability_Å3_per_formula_unit": 11.1, "static_permittivity_tensor": [[21.8, 0, 0], [0, 19.6, 0], [0, 0, 21.4]], "electronic_permittivity_tensor": [[10.5, 0, 0], [0, 5.94, 0], [0, 0, 11.5]], "born_charges_e": [{"site": "Ba", "mean": 2.91, "tensor": [[2.57, 0, 0], [0, 3.01, -0.02], [0, -0.09, 3.14]]}, {"site": "Fe", "mean": 1.78, "tensor": [[2.94, 0, 0], [0, 1.08, 0.13], [0, 0.53, 1.31]]}, {"site": "N1", "mean": -2.64, "tensor": [[-3.77, 0, -1.44], [0, -1.47, 0], [-1.8, 0, -2.68]]}, {"site": "N2", "mean": -2.04, "tensor": [[-1.74, 0, 0], [0, -2.62, 0.78], [0, 0.44, -1.77]]}], "infrared_active_frequencies_cm-1": [71, 108, 110, 115, 125, 187, 191, 222, 353, 356, 380, 461, 462, 597, 607, 755, 758], "permittivity_that_each_adds": [0.03, 2.73, 3.7, 0.23, 2.33, 0.0, 0.26, 0.11, 0.24, 0.45, 0.09, 0.11, 0.11, 0.04, 0.3, 0.56, 0.29], "other_optical_frequencies_cm-1": [58, 82, 91, 91, 107, 112, 112, 133, 157, 158, 169, 218, 225, 293, 296, 301, 307, 324, 350, 413, 420, 442, 496, 502, 663, 695, 755, 773], "highest_polar_longitudinal_frequency_cm-1": 816}, "structure": {"cell": {"a": 5.784, "b": 11.34, "c": 7.709}, "sites": [["Ba", "8f", 0, 0.1609, 0.0619], ["Fe", "8f", 0, 0.0508, 0.6353], ["N", "8e", 0.25, 0.4002, 0.25], ["N", "8f", 0, 0.1092, 0.4111]], "relaxed_in": "r²SCAN", "starting_structure": "a calculated one, made by putting other elements into a structure from the Materials Project or the Crystallography Open Database and relaxing it with the learned potential PET-OMat"}, "ground_state": {"method": "r²SCAN", "program": "dft", "energy_above_hull_meV_per_atom": 0, "magnetic_order": "antiferromagnetic"}, "notes_on_the_results": {"notes": ["Of the 11.6 that the ions add to the mean permittivity, 3.70 comes from the vibration at 110 cm⁻¹ (kinetic energy 36% Ba, 32% Fe and 31% N), 2.73 from that at 108 cm⁻¹ (42% Fe, 38% Ba and 20% N) and 2.33 from that at 125 cm⁻¹ (46% Fe, 35% Ba and 19% N). The polar vibrations' mean frequency, weighted by what each adds and taken over inverse squares, is 126 cm⁻¹.", "The lowest optical vibration's kinetic energy is 84% Ba and 11% N, and the highest one's 95% N.", "Where the gap without exact exchange is narrow or closed, as it is here, HSE06's electronic permittivity can be far off.", "The structure's symmetry forbids piezoelectricity.", "For comparison, the crystal was relaxed again and calculated wholly in PBEsol, with a U of 3.5 eV on Fe. Its volume there is 2.1% smaller. Its gap on the k-mesh is then 0.62 eV. That gives a mean electronic permittivity of 14.17 and a static one of 27.0, with the lowest vibration at 46 cm⁻¹. That relaxation, and any run in PBEsol with phonons or Berry phases, count in this record's times, but not in its values.", "The remaining notes are on the crystal's structure and ground state.", "Learned potentials relaxed some other structures of this formula and put them higher, and DFT didn't calculate them, so one may still be lower.", "In its magnetic order, a distortion shifts atoms by up to 0.06 Å, which is averaged out in the structure that is given.", "Without a U, the gap in r²SCAN of a compound with moments on an open d shell can be several times too narrow."]}, "run_times": {"this_property": ["r²SCAN finite-difference Γ-point phonons with their ground state (16 atoms, 160 k-points, spin-polarised): 22 min on 16 vCPUs (Intel Xeon).", "r²SCAN single point with Berry-phase polarisation, 31 runs (16 atoms, 245 k-points, spin-polarised): 14 to 86 s each on 16 vCPUs, summing to 20 min.", "HSE06 single point (16 atoms, 45 k-points, spin-polarised): 54 s on 16 vCPUs (Intel Xeon).", "HSE06 DFPT permittivity and Born charges with their ground state (16 atoms, 45 k-points, further k-points of its own for the field's response, spin-polarised): 23 min on 32 vCPUs (Intel Xeon).", "PBEsol+U single point, 4 runs (16 atoms, spin-polarised): from 10 s (24 k-points, light settings) to 20 s (45 k-points) on 4 vCPUs (AMD EPYC), summing to 59 s.", "PBEsol+U single point (16 atoms, 192 k-points, spin-polarised): 22 s on 16 vCPUs (AMD EPYC).", "PBEsol+U search for the lowest filling of the orbitals, 2 runs (16 atoms, 18 k-points, spin-polarised, light settings): 18 to 22 s each on 4 vCPUs (AMD EPYC).", "PBEsol+U relaxation, 2 runs (16 atoms, spin-polarised): 26 s (160 k-points, 2 steps) and 37 s (72 k-points, 11 steps) on 16 vCPUs (AMD EPYC).", "PBEsol+U single point with band energies, 2 runs (16 atoms, 160 k-points, spin-polarised): 23 s (bands at 19 k-points) and 44 s (bands at 156 k-points) on 16 vCPUs (AMD EPYC).", "PBEsol+U DFPT Γ-point phonons, permittivity and Born charges with their ground state (16 atoms, 160 k-points, further k-points of its own for the field's response, spin-polarised): 9.2 min on 16 vCPUs (Intel Xeon).", "Together these used 27 vCPU-hours."]}}